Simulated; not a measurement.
{"material": "β-Al₀.₇₅In₀.₂₅GaO₃/β-Al₀.₂₅Ga₁.₇₅O₃ on β-Al₀.₇₅In₀.₂₅GaO₃(001)", "family": "junctions of β-Ga₂O₃'s alloys", "design": {"substrate": "beta-Al0.75In0.25GaO3", "face": "001", "first": "beta-Al0.75In0.25GaO3", "second": "beta-Al0.25Ga1.75O3"}, "junction": "β-Al₀.₇₅In₀.₂₅GaO₃/β-Al₀.₂₅Ga₁.₇₅O₃ on β-Al₀.₇₅In₀.₂₅GaO₃(001)", "structure": "β-gallia", "substrate": "β-Al₀.₇₅In₀.₂₅GaO₃", "face": "(001)", "method": {"program": "dft", "version": "0.2.0 for most permittivities and relaxations of superlattices", "settings": "PAW at 520 eV. Each layer is relaxed in r²SCAN as a strained bulk crystal. Its band edges are those of a dielectric-dependent hybrid, which is PBE0 with its share of exact exchange set once to the inverse of the layer's electronic permittivity in r²SCAN. r²SCAN adds the shifts from a finer k-mesh and from spin–orbit coupling. The potentials at the atoms of an r²SCAN superlattice line up the two layers, whose middles are held while the interfaces relax, and the barriers are the mean of its two interfaces'."}, "check_against_measurements": {"summary": "The barrier for electrons was compared with 10 measured junctions of β-(Al,Ga)₂O₃ on β-Ga₂O₃ (Bhuiyan et al., 2020, 2021 and 2023; Wakabayashi et al., 2018), each a valence offset from photoemission plus measured gaps, with up to 52% Al, which was rounded to eighths. Its mean error was 0.07 eV in a value and 0.12 eV in a change between two junctions, but nine of the ten come from one laboratory and are uncertain by 0.15 to 0.2 eV, and four are on (100), which isn't offered here since its calculated value depends by up to 0.2 eV on where the alloy's cell is cut. The barrier for holes, on which the type of alignment rests, failed its check, and the face's effect, alloys with In or more Al, other substrates and the gaps are unchecked.", "properties": {"barrier for electrons": {"bar": "met", "least_change_taken_as_resolved": "0.2 eV"}}, "failed": {"barrier for holes": "an error in a change of 0.133 eV, against a bar of 0.06 and 0.125 for predicting no change"}}, "warnings": "An alloy is one small ordered cell, the interfaces are undoped, and the atoms don't vibrate. Whether a layer could be grown, or would relax its strain, separate or take another structure, is untested.", "definitions": "The barrier for electrons is the second layer's conduction edge less the first's, and that for holes is the first's valence edge less the second's. Of the four methods, the last is the result, and the only one that the check against measurements speaks of. The substrate only sets the lattice in the plane. Strain is positive under tension, against a lattice that in an alloy is interpolated linearly between calculated ones.", "barriers_from_the_first_layer_into_the_second_eV": {"r²SCAN": {"electrons": -0.244, "holes": 0.09}, "HSE06": {"electrons": -0.203, "holes": 0.083}, "dielectric-dependent hybrid": {"electrons": -0.255, "holes": -0.011}, "that hybrid with spin–orbit coupling": {"electrons": -0.255, "holes": -0.011}}, "calculated_alignment": "between straddling and staggered, as one barrier is under 0.1 eV", "layers": [{"material": "β-Al₀.₇₅In₀.₂₅GaO₃", "is_an_ordered_model_of_an_alloy": true, "strains_along_the_cell_vectors_in_the_plane_percent": [0.0, 0.0], "principal_strains_in_the_plane_percent": [0.0, 0.0], "strain_along_the_growth_percent": 0.18, "mean_bonds_A": {"In–O": 2.134, "Al–O": 1.952, "Ga–O in tetrahedra": 1.848}, "electronic_permittivity_r2scan": 3.5, "share_of_exact_exchange": 0.286, "orbitals_of_the_edges_r2scan": {"valence": {"O 2p": 0.982, "Ga 3d": 0.009}, "conduction": {"O 2s": 0.293, "O 2p": 0.071, "In 5s": 0.152, "Al 3s": 0.125, "Ga 4s": 0.345, "Ga 4p": 0.008}}, "gap_eV": {"r²SCAN": 3.298, "HSE06": 4.402, "dielectric-dependent hybrid": 5.495, "that hybrid with spin–orbit coupling": 5.496}, "structure_before_relaxing_A": {"symbols": ["O", "O", "O", "O", "O", "O", "O", "O", "O", "O", "O", "O", "In", "Al", "Al", "Al", "Ga", "Ga", "Ga", "Ga"], "cell": [[12.268, 0.0, 0.0], [0.0, 3.037, 0.0], [-1.343098, 0.0, 5.632068]], "positions": [[1.876479, 0.0, 0.619527], [8.010479, 1.5185, 0.619527], [5.739752, 0.0, 1.447441], [11.873752, 1.5185, 1.447441], [9.558702, 0.0, 2.461214], [3.424702, 1.5185, 2.461214], [1.3662, 0.0, 3.170854], [7.5002, 1.5185, 3.170854], [5.18515, 0.0, 4.184626], [-0.94885, 1.5185, 4.184626], [9.048423, 0.0, 5.01254], [2.914423, 1.5185, 5.01254], [7.675147, 0.0, 1.768469], [1.541147, 1.5185, 1.768469], [3.249755, 0.0, 3.863598], [9.383755, 1.5185, 3.863598], [10.888545, 0.0, 1.154574], [4.754545, 1.5185, 1.154574], [0.036357, 0.0, 4.477494], [6.170357, 1.5185, 4.477494]]}, "structure_after_relaxing_A": {"symbols": ["O", "O", "O", "O", "O", "O", "O", "O", "O", "O", "O", "O", "In", "Al", "Al", "Al", "Ga", "Ga", "Ga", "Ga"], "cell": [[12.268, 0.0, 0.0], [0.0, 3.037, 0.0], [-1.369563, 0.0, 5.642331]], "positions": [[1.861829, 0.0, 0.683848], [8.062135, 1.5185, 0.451186], [5.5535, 0.0, 1.359284], [11.971689, 1.5185, 1.501123], [9.686109, 0.0, 2.592343], [3.311747, 1.5185, 2.449983], [1.364576, 0.0, 3.170517], [7.57182, 1.5185, 3.338657], [5.041604, 0.0, 4.09301], [-0.943006, 1.5185, 4.246213], [9.199362, 0.0, 5.063364], [2.867673, 1.5185, 4.898256], [7.639539, 0.0, 1.792389], [1.513563, 1.5185, 1.808799], [3.178093, 0.0, 3.793542], [9.477558, 1.5185, 3.965351], [10.966855, 0.0, 1.219566], [4.561281, 1.5185, 1.057844], [0.054026, 0.0, 4.528783], [6.044414, 1.5185, 4.409256]]}}, {"material": "β-Al₀.₂₅Ga₁.₇₅O₃", "is_an_ordered_model_of_an_alloy": true, "strains_along_the_cell_vectors_in_the_plane_percent": [0.57, 0.46], "principal_strains_in_the_plane_percent": [0.46, 0.57], "strain_along_the_growth_percent": -0.34, "mean_bonds_A": {"Al–O": 1.949, "Ga–O": 1.999, "Ga–O in tetrahedra": 1.847}, "electronic_permittivity_r2scan": 3.67, "share_of_exact_exchange": 0.272, "orbitals_of_the_edges_r2scan": {"valence": {"O 2p": 0.985, "Ga 4p": 0.006, "Ga 3d": 0.006}, "conduction": {"O 2s": 0.313, "O 2p": 0.026, "Al 3s": 0.04, "Ga 4s": 0.609, "Ga 4p": 0.011}}, "gap_eV": {"r²SCAN": 3.144, "HSE06": 4.282, "dielectric-dependent hybrid": 5.229, "that hybrid with spin–orbit coupling": 5.229}, "structure_before_relaxing_A": {"symbols": ["O", "O", "O", "O", "O", "O", "O", "O", "O", "O", "O", "O", "Al", "Ga", "Ga", "Ga", "Ga", "Ga", "Ga", "Ga"], "cell": [[12.268, 0.0, 0.0], [0.0, 3.037, 0.0], [-1.379551, 0.0, 5.599645]], "positions": [[1.872469, 0.0, 0.615961], [8.006469, 1.5185, 0.615961], [5.730383, 0.0, 1.439109], [11.864383, 1.5185, 1.439109], [9.542772, 0.0, 2.447045], [3.408772, 1.5185, 2.447045], [1.345677, 0.0, 3.1526], [7.479677, 1.5185, 3.1526], [5.158066, 0.0, 4.160537], [-0.975934, 1.5185, 4.160537], [9.01598, 0.0, 4.983684], [2.88198, 1.5185, 4.983684], [7.663701, 0.0, 1.758289], [1.529701, 1.5185, 1.758289], [3.224748, 0.0, 3.841357], [9.358748, 1.5185, 3.841357], [10.881072, 0.0, 1.147927], [4.747072, 1.5185, 1.147927], [0.007377, 0.0, 4.451718], [6.141377, 1.5185, 4.451718]]}, "structure_after_relaxing_A": {"symbols": ["O", "O", "O", "O", "O", "O", "O", "O", "O", "O", "O", "O", "Al", "Ga", "Ga", "Ga", "Ga", "Ga", "Ga", "Ga"], "cell": [[12.268, 0.0, 0.0], [0.0, 3.037, 0.0], [-1.395763, 0.0, 5.598027]], "positions": [[1.845241, -0.0, 0.600649], [7.953171, 1.5185, 0.661242], [5.801619, 0.0, 1.458012], [11.8536, 1.5185, 1.433549], [9.471073, -0.0, 2.402189], [3.416036, 1.5185, 2.441536], [1.348644, 0.0, 3.158883], [7.462475, 1.5185, 3.118555], [5.161176, 0.0, 4.169501], [-1.017817, 1.5185, 4.14011], [8.98377, -0.0, 4.973777], [2.905385, 1.5185, 5.010088], [7.642572, -0.0, 1.764617], [1.514823, 1.5185, 1.756134], [3.250144, 0.0, 3.85209], [9.337247, 1.5185, 3.815885], [10.85557, -0.0, 1.146667], [4.797193, 1.5185, 1.179189], [-0.017519, -0.0, 4.429788], [6.157968, 1.5185, 4.467807]]}}], "superlattice": {"thicknesses_A": {"β-Al₀.₂₅Ga₁.₇₅O₃": 14.0, "β-Al₀.₇₅In₀.₂₅GaO₃": 14.1}, "atoms_held": [1, 4, 7, 10, 13, 16, 19, 21, 23, 25, 26, 28, 31, 34, 37, 39, 41, 44, 46, 48, 51, 53, 54, 56, 58, 60, 63, 66, 69, 72, 75, 78, 80, 82, 85, 88, 91, 93, 95, 98], "structure_before_relaxing_A": {"symbols": ["O", "O", "O", "O", "O", "O", "O", "O", "O", "O", "O", "O", "O", "O", "O", "O", "O", "O", "O", "O", "O", "O", "O", "O", "O", "O", "O", "O", "O", "O", "Al", "Al", "Al", "Ga", "Ga", "Ga", "Ga", "Ga", "Ga", "Ga", "Ga", "Ga", "Ga", "Ga", "Ga", "Ga", "Ga", "Ga", "Ga", "Ga", "O", "O", "O", "O", "O", "O", "O", "O", "O", "O", "O", "O", "O", "O", "O", "O", "O", "O", "O", "O", "O", "O", "O", "O", "O", "O", "O", "O", "O", "O", "In", "In", "Al", "Al", "Al", "Al", "Al", "Al", "Al", "Al", "Ga", "Ga", "Ga", "Ga", "Ga", "Ga", "Ga", "Ga", "Ga", "Ga"], "cell": [[12.268, 0.0, 0.0], [0.0, 3.037, 0.0], [5.354685, 0.0, 28.100895]], "positions": [[1.845241, 0.0, 0.600649], [12.717478, 0.0, 6.198676], [11.321715, 0.0, 11.796703], [7.953171, 1.5185, 0.661242], [6.557408, 1.5185, 6.259269], [5.161645, 1.5185, 11.857296], [5.801619, 0.0, 1.458012], [4.405856, 0.0, 7.056039], [3.010093, 0.0, 12.654066], [11.8536, 1.5185, 1.433549], [10.457837, 1.5185, 7.031576], [9.062074, 1.5185, 12.629603], [9.471073, 0.0, 2.402189], [8.07531, 0.0, 8.000216], [6.679547, 0.0, 13.598243], [3.416036, 1.5185, 2.441536], [2.020273, 1.5185, 8.039563], [12.89251, 1.5185, 13.63759], [1.348644, 0.0, 3.158883], [12.220881, 0.0, 8.75691], [7.462475, 1.5185, 3.118555], [6.066712, 1.5185, 8.716582], [5.161176, 0.0, 4.169501], [3.765413, 0.0, 9.767528], [11.250183, 1.5185, 4.14011], [9.85442, 1.5185, 9.738137], [8.98377, 0.0, 4.973777], [7.588007, 0.0, 10.571804], [2.905385, 1.5185, 5.010088], [13.777622, 1.5185, 10.608115], [7.642572, 0.0, 1.764617], [6.246809, 0.0, 7.362644], [4.851046, 0.0, 12.960671], [1.514823, 1.5185, 1.756134], [12.38706, 1.5185, 7.354161], [10.991297, 1.5185, 12.952188], [3.250144, 0.0, 3.85209], [1.854381, 0.0, 9.450117], [9.337247, 1.5185, 3.815885], [7.941484, 1.5185, 9.413912], [10.85557, 0.0, 1.146667], [9.459807, 0.0, 6.744694], [8.064044, 0.0, 12.342721], [4.797193, 1.5185, 1.179189], [3.40143, 1.5185, 6.777216], [14.273667, 1.5185, 12.375243], [12.250481, 0.0, 4.429788], [10.854718, 0.0, 10.027815], [6.157968, 1.5185, 4.467807], [4.762205, 1.5185, 10.065834], [9.95564, 0.0, 17.500081], [8.586077, 0.0, 23.142412], [3.887946, 1.5185, 17.267419], [14.786383, 1.5185, 22.90975], [13.647311, 0.0, 18.175517], [12.277748, 0.0, 23.817848], [7.7975, 1.5185, 18.317356], [6.427937, 1.5185, 23.959687], [5.51192, 0.0, 19.408576], [16.410357, 0.0, 25.050907], [11.405558, 1.5185, 19.266216], [10.035995, 1.5185, 24.908547], [10.82795, 0.0, 14.344419], [9.458387, 0.0, 19.98675], [8.088824, 0.0, 25.629081], [4.767194, 1.5185, 14.512559], [15.665631, 1.5185, 20.15489], [14.296068, 1.5185, 25.797221], [14.504978, 0.0, 15.266912], [13.135415, 0.0, 20.909243], [11.765852, 0.0, 26.551574], [8.520368, 1.5185, 15.420115], [7.150805, 1.5185, 21.062446], [5.781242, 1.5185, 26.704777], [6.394736, 0.0, 16.237266], [5.025173, 0.0, 21.879597], [15.92361, 0.0, 27.521928], [12.331047, 1.5185, 16.072158], [10.961484, 1.5185, 21.714489], [9.591921, 1.5185, 27.35682], [15.73335, 0.0, 18.608622], [14.363787, 0.0, 24.250953], [9.607374, 1.5185, 18.625032], [8.237811, 1.5185, 24.267363], [12.641467, 0.0, 14.967444], [11.271904, 0.0, 20.609775], [9.902341, 0.0, 26.252106], [6.672932, 1.5185, 15.139253], [5.303369, 1.5185, 20.781584], [16.201806, 1.5185, 26.423915], [6.792666, 0.0, 18.035799], [5.423103, 0.0, 23.67813], [12.655092, 1.5185, 17.874077], [11.285529, 1.5185, 23.516408], [9.5174, 0.0, 15.702685], [8.147837, 0.0, 21.345016], [6.778274, 0.0, 26.987347], [3.239788, 1.5185, 15.583158], [14.138225, 1.5185, 21.225489], [12.768662, 1.5185, 26.86782]]}, "structure_after_relaxing_A": {"symbols": ["O", "O", "O", "O", "O", "O", "O", "O", "O", "O", "O", "O", "O", "O", "O", "O", "O", "O", "O", "O", "O", "O", "O", "O", "O", "O", "O", "O", "O", "O", "Al", "Al", "Al", "Ga", "Ga", "Ga", "Ga", "Ga", "Ga", "Ga", "Ga", "Ga", "Ga", "Ga", "Ga", "Ga", "Ga", "Ga", "Ga", "Ga", "O", "O", "O", "O", "O", "O", "O", "O", "O", "O", "O", "O", "O", "O", "O", "O", "O", "O", "O", "O", "O", "O", "O", "O", "O", "O", "O", "O", "O", "O", "In", "In", "Al", "Al", "Al", "Al", "Al", "Al", "Al", "Al", "Ga", "Ga", "Ga", "Ga", "Ga", "Ga", "Ga", "Ga", "Ga", "Ga"], "cell": [[12.268, 0.0, 0.0], [0.0, 3.037, 0.0], [5.354685, 0.0, 28.100895]], "positions": [[1.872416, 0.0, 0.597354], [12.717478, 0.0, 6.198676], [11.31373, 0.0, 11.807531], [7.903825, 1.5185, 0.651262], [6.557408, 1.5185, 6.259269], [5.199964, 1.5185, 11.876855], [5.771967, 0.0, 1.418612], [4.405856, 0.0, 7.056039], [3.045083, 0.0, 12.682784], [11.865879, 1.5185, 1.466523], [10.457837, 1.5185, 7.031576], [9.056957, 1.5185, 12.642989], [9.45986, 0.0, 2.384933], [8.07531, 0.0, 8.000216], [6.71434, 0.0, 13.691359], [3.42039, 1.5185, 2.426593], [2.020273, 1.5185, 8.039563], [12.895376, 1.5185, 13.650337], [1.354606, 0.0, 3.163116], [12.220881, 0.0, 8.75691], [7.453477, 1.5185, 3.110794], [6.066712, 1.5185, 8.716582], [5.164439, 0.0, 4.164376], [3.765413, 0.0, 9.767528], [11.245346, 1.5185, 4.145543], [9.85442, 1.5185, 9.738137], [8.98377, 0.0, 4.973777], [7.591824, 0.0, 10.587129], [2.905385, 1.5185, 5.010088], [13.791972, 1.5185, 10.620713], [7.613771, 0.0, 1.764893], [6.246809, 0.0, 7.362644], [4.908392, 0.0, 12.997036], [1.522732, 1.5185, 1.755693], [12.38706, 1.5185, 7.354161], [10.977322, 1.5185, 12.964911], [3.253781, 0.0, 3.846461], [1.854381, 0.0, 9.450117], [9.335742, 1.5185, 3.809344], [7.941484, 1.5185, 9.413912], [10.873554, 0.0, 1.151659], [9.459807, 0.0, 6.744694], [8.053585, 0.0, 12.372019], [4.763116, 1.5185, 1.115951], [3.40143, 1.5185, 6.777216], [14.287921, 1.5185, 12.388374], [12.250481, 0.0, 4.429788], [10.85272, 0.0, 10.034747], [6.157968, 1.5185, 4.467807], [4.768242, 1.5185, 10.08101], [9.930768, 0.0, 17.484083], [8.586077, 0.0, 23.142412], [3.921979, 1.5185, 17.259947], [14.786383, 1.5185, 22.90975], [13.647311, 0.0, 18.175517], [12.270568, 0.0, 23.807083], [7.7975, 1.5185, 18.317356], [6.43677, 1.5185, 23.97442], [5.51192, 0.0, 19.408576], [16.391261, 0.0, 25.023773], [11.405558, 1.5185, 19.266216], [10.054591, 1.5185, 24.929755], [10.848273, 0.0, 14.381468], [9.458387, 0.0, 19.98675], [8.120087, 0.0, 25.647349], [4.750436, 1.5185, 14.362286], [15.665631, 1.5185, 20.15489], [14.279769, 1.5185, 25.81897], [14.54038, 0.0, 15.316828], [13.135415, 0.0, 20.909243], [11.827204, 0.0, 26.581416], [8.467348, 1.5185, 15.362741], [7.150805, 1.5185, 21.062446], [5.744779, 1.5185, 26.673597], [6.355814, 0.0, 16.205703], [5.025173, 0.0, 21.879597], [15.862938, 0.0, 27.463928], [12.344838, 1.5185, 16.080971], [10.961484, 1.5185, 21.714489], [9.696158, 1.5185, 27.418185], [15.73335, 0.0, 18.608622], [14.334027, 0.0, 24.25681], [9.607374, 1.5185, 18.625032], [8.259417, 1.5185, 24.276515], [12.687469, 0.0, 14.99464], [11.271904, 0.0, 20.609775], [9.955177, 0.0, 26.296779], [6.591856, 1.5185, 15.085551], [5.303369, 1.5185, 20.781584], [16.169902, 1.5185, 26.379136], [6.78222, 0.0, 18.014814], [5.423103, 0.0, 23.67813], [12.662243, 1.5185, 17.876973], [11.285529, 1.5185, 23.516408], [9.474803, 0.0, 15.688429], [8.147837, 0.0, 21.345016], [6.749563, 0.0, 26.925819], [3.302557, 1.5185, 15.551982], [14.138225, 1.5185, 21.225489], [12.805932, 1.5185, 26.983541]]}}, "run_times": ["r²SCAN relaxation of a strained layer in the DFT code, 2 runs (20 atoms): 44 to 50 s each on 16 vCPUs (AMD EPYC, Intel Xeon).", "r²SCAN bands and permittivity of a strained layer in the DFT code, 2 runs (20 atoms): 78 to 83 s each on 16 vCPUs (AMD EPYC).", "r²SCAN, HSE06, dielectric-dependent hybrid and spin–orbit levels of a strained layer in the DFT code, 2 runs (20 atoms): 73 to 171 s each on 16 vCPUs (AMD EPYC, Intel Xeon).", "r²SCAN relaxation of the superlattice (100 atoms): 105 s on 16 vCPUs (Intel Xeon)."]}